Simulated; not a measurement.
{"formula": "Rb2Cu2TiS4", "space_group": "P4_2/mcm", "property": "the band gap in LAK, TASK, mTASK or HLE17, semilocal stand-ins for a hybrid", "method": {"name": "a meta-GGA made for gaps, starting from the crystal as relaxed in r²SCAN", "program": "VASP 6.6.1", "settings": {"functional": "TASK"}, "run_in": "TASK", "in_general": "Each meta-GGA is self-consistent on the ground state's structure and magnetic order, without spin–orbit coupling. Against measured gaps, our mean signed errors for s–p semiconductors and for insulators over 4.5 eV were: TASK +0.1 and −0.5 eV, mTASK +0.4 and +0.5, LAK −0.2 and −2.4, HLE17 −0.3 and −1.7, and r²SCAN −0.6 and −2.5. All were low for oxides with empty d shells, and TASK averaged −0.7 in oxides and fluorides. VASP gives the levels, and our own scripts find the band edges. Any check in GPAW calls Libxc through a wrapper of our own for LAK and HLE17, and makes some of its PAW files afresh."}, "values": {"band_gap_in_TASK_in_eV": 2.22, "excess_of_the_least_direct_gap_over_the_band_gap_in_TASK_in_eV": 0.18}, "structure": {"cell": {"a": 5.591, "c": 13.294}, "sites": [["Rb", "4i", 0.2611, 0.2611, 0], ["Cu", "4e", 0, 0.5, 0.25], ["Ti", "2b", 0, 0, 0.25], ["S", "8o", 0.2387, 0.2387, 0.3454]], "relaxed_in": "r²SCAN", "starting_structure": "a measured one from the Crystallography Open Database"}, "notes_on_the_results": {"notes": ["Band gap in TASK, by VASP, on the structure that r²SCAN gave: 2.22 eV, indirect, from M to Γ. The least direct gap is 2.40 eV, at M.", "Band gap in r²SCAN itself, by our DFT code in the ground state: 1.85 eV, indirect, from M to Γ."]}, "run_times": {"this_calculation": ["VASP, TASK ground state and band-edge search (18 atoms, 32 k-points): 12 min on 16 vCPUs (AMD EPYC)."]}}